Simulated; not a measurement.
{"formula": "Cs3CuTeS9", "space_group": "Cmce", "property": "orbital make-up of the electronic states", "method": {"name": "r²SCAN+rVV10, with Löwdin's projections of the states", "program": "our DFT code", "known_error": "In our tests on 61 crystals, our DFT code and VASP agreed within 0.05 eV on a centre and 1 point on a share nine times in ten, but another choice of orbitals often changes a share by 10 to 60% of itself, and typically moves a centre by 0.1 eV, or by 0.3 for an early metal's d and 0.7 for a metal's p."}, "notes": ["Our DFT code projects the states on free atoms' orbitals, made orthogonal by Löwdin's method, and our own script averages over energy, so counts and shares are approximate.", "A shell's centre is the mean energy of the middle 80% of its filled states, over all its element's atoms, and its marks are the means around their 10% and 90% points. Its count includes its share of the bonds, so a formally empty shell has one too.", "Energies are from the valence-band top, and states are counted down to −12 eV, or −17 for Cs 5p, Te 5s, Te 5p and S 3p. A shell may have gaps between its marks, so its centre is a mean and needn't be a level. Weight in a distant band can pull a mark far out, and the centre too.", "The shares of the highest filled and the lowest empty state are means over any states that are degenerate with them. Those within 0.3 eV can differ, since a flatter band nearby can outweigh that state.", "The rest of the states lies in shells that aren't named, such as most elements' outer s, or in no orbital, as between the atoms. Most metals' empty p shells aren't projected on, so their neighbours' counts and shares take in part of that weight.", "The empty d shell of Cs isn't projected on, so the other atoms' shares take in part of that weight.", "These states are calculated without spin–orbit coupling, which would split Cs 5p and Te 5p.", "The remaining notes are on the crystal's structure and ground state.", "r²SCAN+rVV10 puts Cu's and Ag's filled d levels too high, so such a compound's gap is typically 0.6 to 1.1 eV too narrow, and can close."], "structure": {"cell": {"a": 20.984, "b": 13.082, "c": 11.907}, "sites": [["Cs", "8f", 0, 0.0412, 0.1684], ["Cs", "16g", 0.1545, 0.2027, 0.6779], ["Cu", "8d", 0.4311, 0, 0], ["Te", "8f", 0, 0.2342, 0.4209], ["S", "8f", 0, 0.1221, 0.5842], ["S", "16g", 0.0872, 0.159, 0.9532], ["S", "16g", 0.1261, 0.063, 0.3538], ["S", "16g", 0.2093, 0.133, 0.4027], ["S", "16g", 0.2197, 0.0243, 0.0837]], "relaxed_in": "r²SCAN+rVV10", "starting_structure": "a measured one from the Crystallography Open Database"}, "values": {"filled_shells": {"Cs 5p": {"electrons_per_atom": 6.0, "centre_eV": -8.47, "lower_mark_eV": -8.7, "upper_mark_eV": -8.1}, "Cu 3d": {"electrons_per_atom": 9.7, "centre_eV": -1.67, "lower_mark_eV": -3.4, "upper_mark_eV": -0.3}, "Te 5s": {"electrons_per_atom": 1.7, "centre_eV": -12.51, "lower_mark_eV": -15.3, "upper_mark_eV": -6.3}, "Te 5p": {"electrons_per_atom": 3.3, "centre_eV": null, "lower_mark_eV": null, "upper_mark_eV": -2.7}, "S 3p": {"electrons_per_atom": 4.5, "centre_eV": -3.4, "lower_mark_eV": -7.7, "upper_mark_eV": -1.0}}, "shares_within_0.3_eV_of_the_valence_band_top_percent": {"S 3p": 51, "Cu 3d": 44, "the rest": 5}, "shares_within_0.3_eV_of_the_conduction_band_bottom_percent": {"S 3p": 50, "Te 5p": 25, "Te 5s": 4, "Cu 3d": 2, "the rest": 19}, "shares_of_the_highest_filled_state_percent": {"S 3p": 58, "Cu 3d": 37, "Te 5p": 1, "the rest": 4}, "shares_of_the_lowest_empty_state_percent": {"S 3p": 45, "Te 5p": 32, "Cu 3d": 2, "Te 5s": 2, "the rest": 18}}, "ground_state": {"method": "r²SCAN+rVV10", "program": "our DFT code", "energy_above_hull_meV_per_atom": 0, "magnetic_order": "none"}, "notes_on_the_results": {"notes": ["Part of Te 5p lies far down, among the s bands, which pull its lower mark down to −12.5 eV, and can pull its centre too, which comes out at −5.47 eV, so neither is given as a value.", "The highest energy at which Cs 5p holds most of the states is −8.17 eV, and the next band begins 1.15 eV above that."]}, "run_times": {"this_property": ["Our DFT code, r²SCAN+rVV10 single point with density of states (56 atoms, 3×3×3 k-mesh, 5×5×5 k-mesh for the density of states): 4.2 min on 16 vCPUs (AMD EPYC)."]}}